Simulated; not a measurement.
{"formula": "Sc2Zr2Rh3", "space_group": "R-3m", "property": "electric field gradients and quadrupole couplings", "method": {"name": "r²SCAN", "program": "dft", "known_error": "In our tests on 74 crystals, 83 quadrupole couplings of various elements lay typically 10% from the measured ones, and within 25% four times in five, though small ones can be far off."}, "notes": ["The gradients are for atoms at rest. Vzz is the tensor's principal value of largest size. A coupling is the size of eQVzz/h, for the isotope's tabulated quadrupole moment Q (Stone, IAEA, INDC(NDS)-0833, 2021). A site's number counts its element's sites in the structure's order."], "caution": "Some of these results are doubtful; see the notes after them.", "values": {"sites": {"Sc": {"Vzz_1e21_V_per_m2": -3.58, "asymmetry": 0.0, "Vzz_axis": "along c (towards a neighbouring Rh)", "isotope": "45Sc", "quadrupole_coupling_size_MHz": 19.0, "highest_NQR_line_MHz": 4.08}, "Zr": {"Vzz_1e21_V_per_m2": 6.1, "asymmetry": 0.0, "isotope": "91Zr", "quadrupole_coupling_size_MHz": 26.0, "highest_NQR_line_MHz": 7.79}, "Rh1": {"Vzz_1e21_V_per_m2": -2.66, "asymmetry": 0.0}, "Rh2": {"Vzz_1e21_V_per_m2": -2.22, "asymmetry": 0.0}}}, "structure": {"cell": {"a": 4.552, "c": 22.451}, "sites": [["Sc", "6c", 0, 0, 0.1288], ["Zr", "6c", 0, 0, 0.3796], ["Rh", "3a", 0, 0, 0], ["Rh", "6c", 0, 0, 0.2543]], "relaxed_in": "r²SCAN", "starting_structure": "a calculated one from the Alexandria database"}, "ground_state": {"method": "r²SCAN", "program": "dft", "energy_above_hull_meV_per_atom": 58, "magnetic_order": "none"}, "notes_on_the_results": {"notes": ["At Zr, Rh1 and Rh2, a coarser mesh of k-points may change the gradient by up to a quarter, or by 0.04 × 10²¹ V/m² where it is small."]}, "run_times": {"this_property": ["r²SCAN single point with electric field gradients (7 atoms, 2,916 k-points): 16 s on 16 vCPUs (AMD EPYC).", "r²SCAN single point with electric field gradients (7 atoms, 1,372 k-points): 14 s on 4 vCPUs (AMD EPYC).", "Together these used 5.2 vCPU-minutes."]}}